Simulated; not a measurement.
{"formula": "BaCa3Te4", "space_group": "P6_3/mmc", "property": "effective masses", "method": {"name": "r²SCAN+rVV10 without spin–orbit coupling or phonons, as the bare bands' conductivity masses, averaged over each edge's carriers at 300 K", "program": "The DFT code and BoltzTraP2 26.3.1", "known_error": "In our tests against HSE06 with spin–orbit coupling, r²SCAN's mean masses were 8% off for the electrons of 12 semiconductors and 13% off for the holes of nine, which were mostly too light."}, "notes": ["A carrier's mass is the harmonic mean over directions.", "The distance to the next band is the least at one k-point, among the states within 0.1 eV of the edge.", "Spin–orbit coupling on its heavy atoms can change the masses markedly.", "The remaining notes are on the crystal's structure and ground state.", "The gap in r²SCAN+rVV10 is typically 20 to 30% too narrow, by our tests.", "With spin–orbit coupling a gap in r²SCAN+rVV10 is usually too narrow, so it needn't be nearer the real one than the gap without."], "values": {"electron_mass_mₑ": 0.49, "electron_masses_by_direction_mₑ": {"in the ab plane": 0.53, "along c": 0.42}, "electron_density_of_states_mass_mₑ": 1.2, "effective_density_of_conduction_states_at_300_K_per_cm3": 3.2e+19, "conduction_bottom_at": "M", "distance_to_the_next_conduction_band_eV": 0.0, "hole_mass_mₑ": 0.44, "hole_masses_by_direction_mₑ": {"in the ab plane": 0.94, "along c": 0.21}, "hole_density_of_states_mass_mₑ": 0.55, "effective_density_of_valence_states_at_300_K_per_cm3": 1e+19, "valence_top_at": "Γ", "distance_to_the_next_valence_band_eV": 0.11}, "structure": {"cell": {"a": 4.573, "c": 30.438}, "sites": [["Ba", "2c", "1/3", "2/3", 0.25], ["Ca", "2a", 0, 0, 0], ["Ca", "4f", "1/3", "2/3", 0.6185], ["Te", "4e", 0, 0, 0.1772], ["Te", "4f", "1/3", "2/3", 0.0593]], "relaxed_in": "r²SCAN+rVV10", "starting_structure": "a calculated one from the Alexandria database"}, "ground_state": {"method": "r²SCAN+rVV10", "program": "dft", "energy_above_hull_meV_per_atom": 31, "magnetic_order": "none"}, "run_times": {"this_property": ["r²SCAN+rVV10 single point with band energies, 6 runs (16 atoms, 25 k-points): from 11 s (bands at 24 k-points) to 61 s (bands at 320 k-points) on 16 vCPUs (AMD EPYC), summing to 3.5 min.", "r²SCAN+rVV10 single point with band energies (16 atoms, 25 k-points, bands at 1 k-point): 13 s on 4 vCPUs (AMD EPYC).", "BoltzTraP2, band interpolation and Boltzmann transport (16 atoms, 8 bands, 354 irreducible k-points): 20 s on 4 vCPUs (AMD EPYC).", "Together these used 58 vCPU-minutes."]}}